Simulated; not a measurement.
{"formula": "CaZn2", "space_group": "Imma", "property": "the elastic constants, and the bulk, shear and Young's moduli", "method": {"name": "small strains, starting from the crystal as relaxed in AM05", "program": "VASP 6.6.1", "run_in": "AM05", "as_run": ["VASP strained the relaxed crystal, in AM05."], "in_general": "The cell is strained slightly along each independent direction, its atoms are relaxed, and the elastic constants are read from the stresses, in the ground state's own method and magnetic order. The moduli are Hill's means for a dense polycrystal at 0 K. They say how a perfect crystal gives at first, and nothing of when it yields or breaks. Our DFT code, VASP or ABINIT gives the forces and stresses, and our own scripts fit the constants to them. Outside our DFT code they also relax the atoms, and they correct VASP's stress for its cutoff."}, "notes": ["VASP strained the relaxed crystal, in AM05."], "structure": {"cell": {"a": 4.512, "b": 7.262, "c": 7.407}, "sites": [["Ca", "4e", 0, 0.25, 0.0522], ["Zn", "8h", 0, 0.0639, 0.6643]], "relaxed_in": "AM05", "starting_structure": "a calculated one from the Materials Project"}, "values": {"bulk_modulus_in_GPa": 50, "shear_modulus_in_GPa": 27, "Young's_modulus_in_GPa": 68}, "notes_on_the_results": {"notes": ["Elastic constants in GPa (atoms relaxed under strains of about 2%, x along a and y in the plane of a and b): C₁₁ = 114, C₁₂ = 14.3, C₁₃ = 35.5, C₂₂ = 93.5, C₂₃ = 35.3, C₃₃ = 72.9, C₄₄ = 23.8, C₅₅ = 34.0, C₆₆ = 17.6.", "A polycrystal, by Hill's mean: bulk modulus 49.9 GPa, shear modulus 26.5 GPa, Young's modulus 67.6 GPa, Poisson's ratio 0.27."]}, "run_times": {"this_calculation": ["The learned potential PET-OMat, finite-difference Hessian to precondition DFT's relaxation, 6 runs (6 atoms): 7 to 9 s each on 4 vCPUs (Intel Xeon), summing to 47 s.", "VASP, AM05 relaxation in a fixed cell for the elastic constants, 6 runs (6 atoms, 15×15×15 k-mesh): from 20 min (2 steps) to 48 min (3 steps) on 16 vCPUs, summing to 3.4 h.", "Together these used 54 vCPU-hours."]}}